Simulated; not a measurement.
{"formula": "Li2PbThCl8", "space_group": "P-1", "property": "effective masses", "method": {"name": "r²SCAN+rVV10 without spin–orbit coupling or phonons, as the bare bands' conductivity masses, averaged over each edge's carriers at 300 K", "program": "The DFT code and BoltzTraP2 26.3.1"}, "notes": ["A carrier's mass is the harmonic mean over directions.", "The distance to the next band is the least at one k-point, among the states within 0.1 eV of the edge.", "In reality an actinide's 5f bands are much changed by spin–orbit coupling and by correlation, which are left out, so the figures for any edge that is made of them are only a rough guide.", "Coordinates of k are in the reciprocal axes of the conventional cell.", "The remaining notes are on the crystal's structure and ground state.", "Without spin–orbit coupling, the gap in r²SCAN+rVV10 of a halide of Tl or Pb is typically about 10% too narrow.", "With spin–orbit coupling a gap in r²SCAN+rVV10 is usually too narrow, so it needn't be nearer the real one than the gap without."], "caution": "Some of these results are doubtful; see the notes after them.", "structure": {"cell": {"a": 6.291, "b": 6.574, "c": 8.637, "alpha": 71.89, "beta": 90.24, "gamma": 79.31}, "sites": [["Li", "2i", 0.4567, 0.3644, 0.1715], ["Pb", "1a", 0, 0, 0], ["Th", "1b", 0, 0, 0.5], ["Cl", "2i", 0.1114, 0.2398, 0.6767], ["Cl", "2i", 0.1012, 0.2622, 0.2045], ["Cl", "2i", 0.3934, 0.7479, 0.5578], ["Cl", "2i", 0.4205, 0.7381, 0.0529]], "relaxed_in": "r²SCAN+rVV10", "starting_structure": "a calculated one from the Alexandria database"}, "values": {"electron_mass_mₑ": 3.7, "electron_masses_by_direction_mₑ": {"along c": 1.4, "at 18° from [110]": 18, "at 21° from [1−10]": 29}, "electron_density_of_states_mass_mₑ": 6.9, "effective_density_of_conduction_states_at_300_K_per_cm3": 4.5e+20, "conduction_bottom_at": "Γ", "distance_to_the_next_conduction_band_eV": 0.01, "hole_mass_mₑ": 3.5, "hole_masses_by_direction_mₑ": {"along c": 1.7, "at 4° from a": 7.2, "at 4° from the normal to the ac plane": 8.5}, "hole_density_of_states_mass_mₑ": 5.3, "effective_density_of_valence_states_at_300_K_per_cm3": 3.1e+20, "valence_top_at": "near k = (−0.07, 0.16, 0.52)", "distance_to_the_next_valence_band_eV": 0.35}, "ground_state": {"method": "r²SCAN+rVV10", "program": "dft", "energy_above_hull_meV_per_atom": 84, "magnetic_order": "none"}, "notes_on_the_results": {"notes": ["HSE06 puts the conduction bottom near k = (0.03, −0.23, 0), so the electrons' masses may differ from these.", "With spin–orbit coupling the conduction bottom is at the zone-boundary point k = (0, 0.5, 0.5), so the electrons' masses may differ from these."], "on_the_method": {"known_error": "We have no test on bands as narrow as its electrons' and holes', whose masses depend strongly on the functional, and whose real carriers often hop as small polarons."}}, "run_times": {"this_property": ["r²SCAN+rVV10 single point with band energies, 5 runs (12 atoms, 40 k-points): from 9 s (bands at 271 k-points) to 32 s (bands at 320 k-points) on 16 vCPUs, summing to 99 s.", "r²SCAN+rVV10 single point with band energies (12 atoms, 40 k-points, bands at 2 k-points): 25 s on 4 vCPUs (Intel Xeon).", "BoltzTraP2, band interpolation and Boltzmann transport (12 atoms, 8 bands, 623 irreducible k-points): 10 s on 4 vCPUs (Intel Xeon).", "Together these used 29 vCPU-minutes."]}}